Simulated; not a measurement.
{"formula": "CdCl2", "space_group": "R-3m", "property": "an insulator's optical gap, which is its quasiparticle gap less the exciton's binding", "method": {"name": "G₀W₀ with the Bethe–Salpeter equation, starting from the crystal as relaxed in r²SCAN+rVV10", "program": "dft", "as_run": ["Optical gap by G₀W₀ and the Bethe–Salpeter equation, in the DFT code, from r²SCAN's states on its structure from r²SCAN+rVV10. Spin–orbit coupling, phonons and the ions' screening are left out."], "by_quantity": ["optical gap: G₀W₀ and the Bethe–Salpeter equation, for the lowest exciton, which may be dark or indirect; estimated for the indirect exciton, with the direct one at 5.51 eV"], "in_general": "The lowest singlet exciton's binding energy is taken off G₀W₀'s gap from r²SCAN, which copper can make 1 eV too low. Spin–orbit coupling, phonons and the ions' screening are left out. The result missed 45 measured optical gaps above 3 eV by 0.4 eV on average, against HSE06's 0.8. It was 0.3 eV too high in d⁰ and f⁰ oxides under 5 eV, probably partly because our basis is incomplete, and averaged 0.3 too low above 5 eV. The DFT code calculates the quasiparticle levels and solves the equation. Our own scripts extrapolate both in k-points and basis, subtract the binding from the gap, and use the Wannier–Mott formula for an exciton that is too wide.", "caveats": ["No parameter was fitted to measurement, but r²SCAN is G₀W₀'s usual start here because it came nearest to measured gaps in tests, which may have included this crystal."]}, "notes": ["Optical gap by G₀W₀ and the Bethe–Salpeter equation, in the DFT code, from r²SCAN's states on its structure from r²SCAN+rVV10. Spin–orbit coupling, phonons and the ions' screening are left out."], "structure": {"cell": {"a": 3.833, "c": 17.451}, "sites": [["Cd", "3a", 0, 0, 0], ["Cl", "6c", 0, 0, 0.2511]], "relaxed_in": "r²SCAN+rVV10", "starting_structure": "a measured one from the Crystallography Open Database"}, "values": {"optical_gap_by_G₀W₀_and_the_Bethe–Salpeter_equation_in_eV": "5.32 (estimated for the indirect exciton, with the direct one at 5.51 eV)", "energy_of_the_lowest_direct_exciton_by_G₀W₀_and_the_Bethe–Salpeter_equation_in_eV": 5.51, "excess_of_the_least_direct_gap_over_the_band_gap_by_G₀W₀_before_the_exciton_in_eV": 0.19, "binding_energy_of_the_exciton_that_the_optical_gap_counts_in_eV": 0.62, "band_gap_by_G₀W₀_before_the_exciton_in_eV": 5.94, "is_found_to_have_a_dark_or_weak_lowest_exciton_with_no_bright_line_within_0.4_eV_(counted_as_no_if_its_brightness_isn't_calculated)": false}, "notes_on_the_results": {"notes": ["Band gap by G₀W₀: 5.94 eV, indirect, from the zone-boundary point k = (0, 0.5, 1) to Γ. The least direct gap is 6.13 eV, at Γ. Here k is in the reciprocal axes of the conventional cell.", "On r²SCAN's bands, all moved by one shift, the equation binds the lowest singlet exciton by 0.67 eV below the least direct gap, with an electronic permittivity of 3.03 in the random-phase approximation, after numerical corrections to the 0.65 and 0.63 eV that meshes of 512 and 864 k-points give. On G₀W₀'s own levels, by a run on a coarse mesh, that becomes 0.62 eV.", "The lowest singlet (2 states alike) is dark, with an oscillator strength under 0.0001 per nm³. It sets the optical gap all the same, since it can still absorb a little, by itself or with a phonon. The first bright line lies about 184 meV above it.", "Optical gap: 5.32 eV, with a numerical error of about 0.07 eV. That is an estimate of the indirect exciton's energy. Only the direct exciton is calculated, which lies at 5.51 eV, and the indirect one is taken to be bound as strongly. A compact exciton gains less from an indirect gap, so the real edge may lie somewhat higher. Light makes an indirect exciton only with a phonon, so absorption begins weakly."], "on_the_method": {"caveats": ["Optical gap: 5.32 eV, with a numerical error of about 0.07 eV. That is an estimate of the indirect exciton's energy."], "uncertainty_of_the_calculation": {"optical gap": "0.07 eV"}}}, "run_times": {"this_calculation": ["G₀W₀@r²SCAN quasiparticle energies with their ground state, 6 runs (3 atoms): from 10 s (2×2×2 k-mesh, 185 bands, 100 eV screening cutoff) to 3.8 min (2×2×2 k-mesh, 1,361 bands, 400 eV screening cutoff) on 4 vCPUs (AMD EPYC), summing to 9.4 min.", "r²SCAN+rVV10 single point with band energies (3 atoms, 196 k-points, bands at 14 k-points): 3 s on 4 vCPUs (AMD EPYC).", "r²SCAN single point, 2 runs (3 atoms): 2 s (196 k-points) and 2 s (500 k-points) on 4 vCPUs (AMD EPYC).", "r²SCAN single point with band energies, 4 runs (3 atoms): from 2 s (196 k-points, bands at 98 k-points) to 3 s (500 k-points, bands at 53 k-points) on 4 vCPUs (AMD EPYC), summing to 9 s.", "r²SCAN DFPT permittivity and Born charges with their ground state (3 atoms, 196 k-points, 256-point k-mesh for the field's response in a reduced basis, 1,536-point k-mesh for the sum of the electric susceptibility): 75 s on 4 vCPUs (AMD EPYC).", "BSE@r²SCAN singlet and triplet excitons with their ground state and RPA screening, 5 runs (3 atoms): from 4 s (5×5×5 k-mesh, 5 valence and 1 conduction band, 59 empty bands in the screening, 50 eV screening cutoff) to 2.3 min (864 k-points, 5 valence and 1 conduction band, 59 empty bands in the screening, 50 eV screening cutoff) on 16 vCPUs, summing to 3.9 min.", "BSE@G₀W₀@r²SCAN singlet exciton with its quasiparticle energies and ground state (3 atoms, 5×5×5 k-mesh, 5 valence and 1 conduction band, 168 empty bands in the screening, 100 eV screening cutoff): 53 s on 16 vCPUs (Intel Xeon).", "Together these used 2.0 vCPU-hours."]}}